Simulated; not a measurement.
{"formula": "C7H7MnN7O", "space_group": "Cc", "property": "spontaneous polarisation and its reversal", "method": {"name": "r²SCAN+rVV10, with a search for a non-polar structure from which the Berry phase could be followed, at 0 K", "program": "The DFT code, with our own scripts for that search", "known_error": "The search can miss a real ferroelectric, as in our tests it did NaNO₂, which reverses by turning its groups."}, "notes": ["The remaining notes are on the crystal's structure and ground state.", "r²SCAN makes azides too stable beside N₂. So an azide can seem stable though the real one would release energy by giving off N₂.", "Without a U, the gap in r²SCAN+rVV10 of a compound with moments on an open d shell can be several times too narrow.", "r²SCAN+rVV10 can choose the wrong magnetic order, or give one to a crystal that really has none."], "values": {"spontaneous_polarisation_μC_per_cm2": null, "switching_barrier_upper_bound_meV_per_atom": null, "polar_well_depth_upper_bound_meV_per_atom": null, "ideal_switching_field_upper_bound_MV_per_cm": null}, "structure": {"cell": {"a": 11.218, "b": 11.21, "c": 8.487, "beta": 115.63}, "sites": [["Mn", "4a", 0.0006, 0.173, 0.002], ["C", "4a", 0.0941, 0.3964, 0.5924], ["C", "4a", 0.1395, 0.4866, 0.521], ["C", "4a", 0.1601, 0.2878, 0.6313], ["C", "4a", 0.2498, 0.4656, 0.4904], ["C", "4a", 0.2698, 0.2742, 0.597], ["C", "4a", 0.3127, 0.0624, 0.7222], ["C", "4a", 0.35, 0.1632, 0.6388], ["O", "4a", 0.4473, 0.1585, 0.6073], ["N", "4a", 0.0471, 0.0594, 0.3421], ["N", "4a", 0.1018, 0.1153, 0.2762], ["N", "4a", 0.1893, 0.2243, 0.0212], ["N", "4a", 0.2949, 0.2356, 0.1372], ["N", "4a", 0.3133, 0.3617, 0.5265], ["N", "4a", 0.4026, 0.2456, 0.2479], ["N", "4a", 0.4929, 0.5062, 0.4112], ["H", "4a", 0.0097, 0.4102, 0.6204], ["H", "4a", 0.0921, 0.4271, 0.9907], ["H", "4a", 0.1269, 0.2164, 0.6884], ["H", "4a", 0.2143, 0.0285, 0.637], ["H", "4a", 0.2899, 0.466, 0.9366], ["H", "4a", 0.3055, 0.0927, 0.8403], ["H", "4a", 0.3843, -0.0096, 0.7548]], "relaxed_in": "r²SCAN+rVV10", "starting_structure": "a measured one from the Crystallography Open Database"}, "ground_state": {"method": "r²SCAN+rVV10", "program": "dft", "energy_above_hull_meV_per_atom": 319, "magnetic_order": "antiferromagnetic"}, "notes_on_the_results": {"notes": ["No polarisation is given. It would be the change from a non-polar structure that lies halfway between the crystal and a copy with its whole polarisation reversed. No such structure was found in the crystal's own cell that the atoms could reach by moving directly, without colliding. A non-polar structure that leads to no such copy may still lie nearby. Each atom is taken straight to a nearby place of its kind in the reversed copy, so routes on which a group turns far, and most on which layers slide, aren't tried. Nor are those in which spins turn over, or electrons hop between atoms."]}}